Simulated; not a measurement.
{"material": "amorphous Ba₀.₆La₀.₄O₁.₂ on InGaAs₂", "family": "amorphous insulators on silicon, germanium and other cubic channels", "design": {"channel": "InGaAs2", "host": "Ba", "guest": "La", "share": 0.4, "nitrogen": 0}, "what": "one periodic stack of amorphous Ba₀.₆La₀.₄O₁.₂ and InGaAs₂(001), with two interfaces", "formula": "Ba33Ga24In24La22As40O78", "method": "A stack is periodic, with two abrupt interfaces on InGaAs₂(001), and has no native oxide, interlayer, hydrogen or fixed charge. Both of the channel's faces end in Ga and In. The insulator has just enough extra anions to take the electrons of the faces' cut bonds. The channel is an unstrained, ordered cell of eight atoms, and not a random alloy. The insulator was melted and quenched between the faces by the learned potential PET-MAD, with every mass set to 25 u, under restraints that keep the channel whole, its back bonds free of anions, the anions apart and the film unpolarised. Then r²SCAN relaxed it for up to about eight steps at one k-point, with the channel's inner planes held, and lined up the two sides by the potentials at their atoms. The insulator's edges are medians over 6 cells of the glass alone, which PET-MAD quenched and r²SCAN relaxed. They are from PBE0 with 1/ε∞ of exact exchange, in one snapshot of PET-MAD's zero-point and 300 K vibrations. The channel's edges are HSE06's at r²SCAN's lattice, with the valence edge raised as spin–orbit coupling raises r²SCAN's. The code is our DFT code, but for the channel's lattice and spin–orbit shift and the glass's ε∞, which are VASP's.", "check_against_measurements": {"summary": "This method failed its check, against internal photoemission from one group on 12 channels and photoemission from seven groups on silicon. Between channels, a change in the insulator's conduction edge over the channel's valence edge was 0.68 eV off (root mean square), where 0.5 was allowed and predicting no change gives 0.70. A change of insulator was 0.69 eV off for electrons, against 0.64, and 0.87 for holes, against 0.92. Without silica, both were about twice as far off as predicting no change. Against internal photoemission, the conduction edges of insulators other than silica lay 0.5 eV too low on silicon, on average, and 0.5 eV too high on germanium. Barriers for holes were 0.7 eV too high on average, and Al₂O₃'s and HfO₂'s on silicon 0.9 to 2.3 eV too high. Nine of the alloy channels weren't compared, SiGe among them. The channel's gap, which the barrier for electrons subtracts, is unchecked, as are the density, the permittivity and the bonds.", "properties": {}}, "caveats": ["The potential feels no long-range field, and it sets where the ions near the interface end up, and so the interface's dipole. Melting eight pairs again in r²SCAN moved their mean barriers by up to 0.7 eV, and the standard errors leave that out.", "A stack has a gap if r²SCAN gives it over 0.3 eV at its one k-point. The others are averaged in, and the mean is unsound if they are the majority.", "By our own rule, a cell is partly crystallised if its cations' strongest Bragg peak is over half a perfect crystal's. Glassy ones have 0.15 to 0.4 of it, and some lie between.", "The hybrid's gaps of these glasses can miss those of real films by about 2 eV either way. Silica's is 9.9 eV against a measured 8.9 (Afanas'ev and Stesmans, 2000)."], "this_stack": {"electron_barrier_ev": 2.301, "hole_barrier_ev": 1.291, "r2scan_gap_at_one_k_point_ev": 1.32}, "mean_of_all_stacks": {"electron_barrier_ev": 1.946, "hole_barrier_ev": 1.646, "percent_with_a_gap": 100.0}, "partly_crystallised": false, "strongest_bragg_peak_of_the_cations": 0.295, "mean_atom_of_the_channel_faces": {"bonds_to_insulator_anions": 1.938, "bonds_to_insulator_cations": 0.0, "bonds_along_the_face": 0.0, "share_with_under_four_bonds": 0.062}, "largest_force_left_ev_angstrom": 0.267, "quench_ps": 13.8, "structure_from_learned_potential": {"lattice_angstrom": [[11.782, 0.0, 0.0], [0.0, 11.782, 0.0], [0.0, 0.0, 38.381]], "sites_fractional": [["Ga", 0.9743, 0.9897, 0.3856], ["In", 0.2584, 0.2622, 0.39], ["Ga", 0.0088, 0.5044, 0.3758], ["In", 0.2151, 0.7276, 0.3851], ["Ga", 0.5008, 0.9932, 0.3778], ["In", 0.798, 0.2939, 0.3815], ["Ga", 0.4746, 0.4827, 0.3879], ["In", 0.7835, 0.753, 0.3869], ["As", 0.1224, 0.3636, 0.345], ["As", 0.3809, 0.1283, 0.3477], ["As", 0.1077, 0.8772, 0.3476], ["As", 0.3799, 0.6261, 0.3488], ["As", 0.6151, 0.3774, 0.3496], ["As", 0.8839, 0.128, 0.3456], ["As", 0.6225, 0.8603, 0.3474], ["As", 0.8886, 0.6301, 0.3413], ["Ga", 0.0014, 0.2472, 0.3061], ["In", 0.2479, 0.9984, 0.3078], ["Ga", 0.003, 0.7548, 0.3053], ["In", 0.2525, 0.5002, 0.3074], ["Ga", 0.5032, 0.2519, 0.3079], ["In", 0.7473, 0.9992, 0.3074], ["Ga", 0.4971, 0.7454, 0.3075], ["In", 0.7454, 0.4995, 0.3072], ["As", 0.1151, 0.125, 0.2686], ["As", 0.385, 0.375, 0.2686], ["As", 0.1151, 0.625, 0.2686], ["As", 0.385, 0.875, 0.2686], ["As", 0.6151, 0.125, 0.2686], ["As", 0.885, 0.375, 0.2686], ["As", 0.6151, 0.625, 0.2686], ["As", 0.885, 0.875, 0.2686], ["Ga", 0.0, 0.0, 0.2302], ["In", 0.25, 0.25, 0.2302], ["Ga", 0.0, 0.5, 0.2302], ["In", 0.25, 0.75, 0.2302], ["Ga", 0.5, 0.0, 0.2302], ["In", 0.75, 0.25, 0.2302], ["Ga", 0.5, 0.5, 0.2302], ["In", 0.75, 0.75, 0.2302], ["As", 0.1151, 0.375, 0.1919], ["As", 0.385, 0.125, 0.1919], ["As", 0.1151, 0.875, 0.1919], ["As", 0.385, 0.625, 0.1919], ["As", 0.6151, 0.375, 0.1919], ["As", 0.885, 0.125, 0.1919], ["As", 0.6151, 0.875, 0.1919], ["As", 0.885, 0.625, 0.1919], ["Ga", 0.0, 0.25, 0.1535], ["In", 0.25, 0.0, 0.1535], ["Ga", 0.0, 0.75, 0.1535], ["In", 0.25, 0.5, 0.1535], ["Ga", 0.5, 0.25, 0.1535], ["In", 0.75, 0.0, 0.1535], ["Ga", 0.5, 0.75, 0.1535], ["In", 0.75, 0.5, 0.1535], ["As", 0.1151, 0.125, 0.1151], ["As", 0.385, 0.375, 0.1151], ["As", 0.1151, 0.625, 0.1151], ["As", 0.385, 0.875, 0.1151], ["As", 0.6151, 0.125, 0.1151], ["As", 0.885, 0.375, 0.1151], ["As", 0.6151, 0.625, 0.1151], ["As", 0.885, 0.875, 0.1151], ["Ga", 0.0035, 0.9988, 0.0777], ["In", 0.2473, 0.254, 0.0753], ["Ga", 0.0018, 0.4963, 0.0766], ["In", 0.2521, 0.7488, 0.0774], ["Ga", 0.5039, 0.9984, 0.077], ["In", 0.7511, 0.249, 0.0769], ["Ga", 0.4944, 0.5052, 0.0776], ["In", 0.7509, 0.7493, 0.0757], ["As", 0.1154, 0.3807, 0.0326], ["As", 0.3924, 0.128, 0.0396], ["As", 0.1213, 0.8787, 0.0391], ["As", 0.3831, 0.6282, 0.0361], ["As", 0.6148, 0.3844, 0.0404], ["As", 0.8928, 0.1247, 0.0393], ["As", 0.6213, 0.8784, 0.0359], ["As", 0.8859, 0.6182, 0.0383], ["Ga", 0.977, 0.2619, 0.9979], ["In", 0.2771, 0.9847, 0.0031], ["Ga", 0.0078, 0.744, 0.004], ["In", 0.2204, 0.5441, 0.9957], ["Ga", 0.5252, 0.243, 0.004], ["In", 0.7522, 0.0165, 0.9994], ["Ga", 0.4867, 0.7705, 0.9988], ["In", 0.763, 0.4805, 0.0003], ["O", 0.4251, 0.2576, 0.7271], ["O", 0.8627, 0.3511, 0.9803], ["Ba", 0.0502, 0.1076, 0.7783], ["O", 0.9226, 0.2849, 0.6559], ["Ba", 0.5284, 0.7511, 0.4389], ["Ba", 0.722, 0.5073, 0.8757], ["La", 0.37, 0.347, 0.7801], ["O", 0.8054, 0.0251, 0.9475], ["O", 0.8751, 0.8886, 0.4082], ["O", 0.0945, 0.947, 0.4945], ["Ba", 0.7518, 0.7543, 0.9429], ["Ba", 0.3082, 0.4969, 0.606], ["O", 0.2159, 0.1081, 0.6678], ["Ba", 0.2355, 0.2611, 0.9491], ["La", 0.2292, 0.2506, 0.7078], ["O", 0.1147, 0.4143, 0.7081], ["Ba", 0.2355, 0.8614, 0.6677], ["La", 0.0132, 0.9897, 0.9507], ["O", 0.0175, 0.1995, 0.9557], ["Ba", 0.4958, 0.0657, 0.9413], ["O", 0.0674, 0.1359, 0.5948], ["La", 0.559, 0.2411, 0.5503], ["Ba", 0.9603, 0.511, 0.7954], ["O", 0.0009, 0.1412, 0.7171], ["La", 0.5961, 0.5197, 0.7816], ["La", 0.7431, 0.2439, 0.6336], ["O", 0.5284, 0.7325, 0.5042], ["O", 0.0305, 0.0553, 0.425], ["O", 0.2475, 0.7423, 0.7263], ["Ba", 0.0954, 0.7688, 0.5317], ["Ba", 0.9995, 0.2706, 0.454], ["O", 0.229, 0.0358, 0.9542], ["La", 0.9215, 0.9451, 0.4697], ["O", 0.4161, 0.502, 0.742], ["O", 0.9848, 0.2362, 0.5162], ["La", 0.519, 0.5535, 0.5286], ["O", 0.9037, 0.4267, 0.403], ["La", 0.8509, 0.9827, 0.7133], ["Ba", 0.7341, 0.2074, 0.8012], ["O", 0.2565, 0.2977, 0.8863], ["La", 0.8891, 0.8237, 0.6287], ["O", 0.8635, 0.4731, 0.4811], ["Ba", 0.0168, 0.4859, 0.6399], ["O", 0.4982, 0.4814, 0.8964], ["Ba", 0.6041, 0.9551, 0.6314], ["O", 0.6822, 0.4215, 0.6458], ["O", 0.09, 0.6915, 0.7947], ["O", 0.2036, 0.6311, 0.6523], ["O", 0.6165, 0.1733, 0.9005], ["O", 0.6358, 0.1489, 0.9846], ["O", 0.0655, 0.8893, 0.9067], ["O", 0.4481, 0.9277, 0.6761], ["O", 0.9324, 0.2809, 0.7983], ["O", 0.101, 0.6043, 0.4894], ["O", 0.7463, 0.9811, 0.5024], ["La", 0.7652, 0.6172, 0.6994], ["Ba", 0.1652, 0.2749, 0.5529], ["Ba", 0.2338, 0.9962, 0.4475], ["O", 0.9438, 0.8412, 0.574], ["La", 0.7062, 0.4522, 0.4493], ["O", 0.5508, 0.7103, 0.7793], ["Ba", 0.5092, 0.9445, 0.5278], ["O", 0.0874, 0.4424, 0.5817], ["Ba", 0.9037, 0.0819, 0.555], ["O", 0.7315, 0.0963, 0.7471], ["O", 0.8196, 0.0264, 0.6476], ["O", 0.5035, 0.9845, 0.4238], ["O", 0.5223, 0.5314, 0.431], ["O", 0.2534, 0.7009, 0.8706], ["O", 0.0754, 0.4955, 0.8714], ["Ba", 0.7605, 0.765, 0.5372], ["O", 0.5571, 0.3316, 0.8072], ["O", 0.2872, 0.506, 0.9472], ["Ba", 0.2487, 0.7937, 0.9292], ["O", 0.474, 0.602, 0.5833], ["O", 0.7086, 0.5126, 0.9502], ["O", 0.5222, 0.0652, 0.5796], ["O", 0.7316, 0.8072, 0.7179], ["O", 0.7621, 0.2615, 0.433], ["Ba", 0.0339, 0.732, 0.861], ["La", 0.2766, 0.507, 0.8788], ["La", 0.0477, 0.7611, 0.7407], ["O", 0.576, 0.1973, 0.6639], ["La", 0.2552, 0.5498, 0.7021], ["O", 0.4546, 0.288, 0.9636], ["O", 0.8584, 0.6533, 0.8982], ["O", 0.9177, 0.7697, 0.4915], ["La", 0.6459, 0.5971, 0.6147], ["O", 0.6894, 0.4542, 0.7325], ["O", 0.7454, 0.6615, 0.4309], ["Ba", 0.4907, 0.7551, 0.7155], ["O", 0.2921, 0.776, 0.4309], ["O", 0.3431, 0.395, 0.6677], ["La", 0.5323, 0.4015, 0.6904], ["La", 0.7719, 0.2235, 0.9327], ["La", 0.0236, 0.1105, 0.6509], ["O", 0.1009, 0.5958, 0.4045], ["Ba", 0.3881, 0.1697, 0.6288], ["O", 0.9229, 0.61, 0.7367], ["Ba", 0.9089, 0.3334, 0.7201], ["Ba", 0.2678, 0.5691, 0.4556], ["La", 0.9526, 0.6207, 0.4548], ["O", 0.3562, 0.4412, 0.5035], ["O", 0.9412, 0.909, 0.7633], ["O", 0.5411, 0.6961, 0.9611], ["La", 0.4141, 0.3112, 0.4686], ["O", 0.369, 0.3861, 0.4072], ["O", 0.8578, 0.3365, 0.8927], ["O", 0.8511, 0.6355, 0.6459], ["O", 0.2357, 0.2232, 0.442], ["Ba", 0.7496, 0.787, 0.7851], ["O", 0.7042, 0.7908, 0.6042], ["O", 0.7462, 0.2431, 0.5731], ["La", 0.4999, 0.5, 0.953], ["O", 0.4722, 0.1418, 0.4999], ["O", 0.4139, 0.3101, 0.5801], ["O", 0.5704, 0.6085, 0.6761], ["Ba", 0.3139, 0.6891, 0.8005], ["O", 0.1058, 0.663, 0.9753], ["O", 0.5949, 0.3668, 0.4936], ["O", 0.0107, 0.8851, 0.6794], ["O", 0.3949, 0.878, 0.9787], ["O", 0.2203, 0.2283, 0.7691], ["O", 0.6999, 0.5569, 0.5553], ["Ba", 0.4732, 0.2897, 0.8689], ["Ba", 0.0432, 0.2912, 0.8614], ["Ba", 0.5336, 0.0832, 0.7176], ["O", 0.3413, 0.4895, 0.8214], ["Ba", 0.878, 0.4155, 0.5447], ["O", 0.7593, 0.5789, 0.8112], ["Ba", 0.9668, 0.5046, 0.9304], ["Ba", 0.6462, 0.1072, 0.4593], ["O", 0.9134, 0.8345, 0.9793]]}, "structure_after_r2scan": {"lattice_angstrom": [[11.782, 0.0, 0.0], [0.0, 11.782, 0.0], [0.0, 0.0, 38.381]], "sites_fractional": [["Ga", 0.9809, 0.9918, 0.3878], ["In", 0.2599, 0.2712, 0.3884], ["Ga", 0.007, 0.51, 0.3762], ["In", 0.2177, 0.7289, 0.3847], ["Ga", 0.5071, 0.001, 0.3789], ["In", 0.7974, 0.2881, 0.3798], ["Ga", 0.4779, 0.4902, 0.3861], ["In", 0.7911, 0.7628, 0.3887], ["As", 0.1202, 0.3686, 0.3443], ["As", 0.3841, 0.1323, 0.3474], ["As", 0.1085, 0.8777, 0.3474], ["As", 0.3807, 0.6291, 0.3469], ["As", 0.6158, 0.3768, 0.3484], ["As", 0.8905, 0.1258, 0.3451], ["As", 0.6236, 0.8623, 0.3481], ["As", 0.8878, 0.6361, 0.3415], ["Ga", 0.0024, 0.2486, 0.3061], ["In", 0.2499, 0.9997, 0.3087], ["Ga", 0.0043, 0.7562, 0.3055], ["In", 0.2532, 0.5011, 0.3073], ["Ga", 0.5046, 0.2532, 0.3077], ["In", 0.7488, 0.9999, 0.3082], ["Ga", 0.4985, 0.7479, 0.3075], ["In", 0.7472, 0.5014, 0.3079], ["As", 0.1151, 0.125, 0.2686], ["As", 0.385, 0.375, 0.2686], ["As", 0.1151, 0.625, 0.2686], ["As", 0.385, 0.875, 0.2686], ["As", 0.6151, 0.125, 0.2686], ["As", 0.885, 0.375, 0.2686], ["As", 0.6151, 0.625, 0.2686], ["As", 0.885, 0.875, 0.2686], ["Ga", 0.0, 0.0, 0.2302], ["In", 0.25, 0.25, 0.2302], ["Ga", 0.0, 0.5, 0.2302], ["In", 0.25, 0.75, 0.2302], ["Ga", 0.5, 0.0, 0.2302], ["In", 0.75, 0.25, 0.2302], ["Ga", 0.5, 0.5, 0.2302], ["In", 0.75, 0.75, 0.2302], ["As", 0.1151, 0.375, 0.1919], ["As", 0.385, 0.125, 0.1919], ["As", 0.1151, 0.875, 0.1919], ["As", 0.385, 0.625, 0.1919], ["As", 0.6151, 0.375, 0.1919], ["As", 0.885, 0.125, 0.1919], ["As", 0.6151, 0.875, 0.1919], ["As", 0.885, 0.625, 0.1919], ["Ga", 0.0, 0.25, 0.1535], ["In", 0.25, 0.0, 0.1535], ["Ga", 0.0, 0.75, 0.1535], ["In", 0.25, 0.5, 0.1535], ["Ga", 0.5, 0.25, 0.1535], ["In", 0.75, 0.0, 0.1535], ["Ga", 0.5, 0.75, 0.1535], ["In", 0.75, 0.5, 0.1535], ["As", 0.1151, 0.125, 0.1151], ["As", 0.385, 0.375, 0.1151], ["As", 0.1151, 0.625, 0.1151], ["As", 0.385, 0.875, 0.1151], ["As", 0.6151, 0.125, 0.1151], ["As", 0.885, 0.375, 0.1151], ["As", 0.6151, 0.625, 0.1151], ["As", 0.885, 0.875, 0.1151], ["Ga", 0.004, 0.9984, 0.0776], ["In", 0.2478, 0.2532, 0.0752], ["Ga", 0.9993, 0.4976, 0.0756], ["In", 0.2524, 0.7483, 0.0772], ["Ga", 0.5032, 0.9976, 0.0769], ["In", 0.7508, 0.2494, 0.077], ["Ga", 0.4933, 0.5062, 0.0774], ["In", 0.7501, 0.7499, 0.0752], ["As", 0.1177, 0.3822, 0.0338], ["As", 0.3881, 0.122, 0.0397], ["As", 0.1213, 0.8775, 0.0396], ["As", 0.3822, 0.6269, 0.0359], ["As", 0.6119, 0.3829, 0.0416], ["As", 0.8924, 0.1253, 0.04], ["As", 0.6191, 0.8796, 0.0361], ["As", 0.88, 0.617, 0.0369], ["Ga", 0.9797, 0.2637, 0.9997], ["In", 0.2788, 0.9762, 0.0011], ["Ga", 0.0057, 0.7457, 0.0042], ["In", 0.2184, 0.5447, 0.9951], ["Ga", 0.5184, 0.2426, 0.0054], ["In", 0.7489, 0.0218, 0.0001], ["Ga", 0.4911, 0.7639, 0.9981], ["In", 0.7545, 0.4759, 0.9985], ["O", 0.379, 0.2519, 0.7247], ["O", 0.8732, 0.3596, 0.982], ["Ba", 0.0109, 0.1036, 0.7785], ["O", 0.892, 0.2689, 0.654], ["Ba", 0.5373, 0.7613, 0.4385], ["Ba", 0.7149, 0.5036, 0.8764], ["La", 0.3406, 0.3403, 0.7775], ["O", 0.7884, 0.0215, 0.9473], ["O", 0.8833, 0.8942, 0.4101], ["O", 0.1375, 0.9531, 0.4979], ["Ba", 0.7549, 0.7786, 0.9408], ["Ba", 0.2747, 0.4828, 0.5984], ["O", 0.1818, 0.1047, 0.6688], ["Ba", 0.2305, 0.2575, 0.9467], ["La", 0.1747, 0.2476, 0.7097], ["O", 0.0702, 0.4203, 0.7062], ["Ba", 0.2053, 0.8592, 0.665], ["La", 0.0048, 0.9938, 0.9493], ["O", 0.0176, 0.1981, 0.958], ["Ba", 0.5097, 0.0634, 0.9413], ["O", 0.0397, 0.1017, 0.5941], ["La", 0.5102, 0.2328, 0.5522], ["Ba", 0.9293, 0.5059, 0.7884], ["O", 0.9871, 0.1461, 0.7172], ["La", 0.5629, 0.5135, 0.7836], ["La", 0.709, 0.2423, 0.6338], ["O", 0.522, 0.7402, 0.5029], ["O", 0.0447, 0.0616, 0.4249], ["O", 0.2152, 0.7399, 0.7222], ["Ba", 0.0924, 0.7804, 0.5369], ["Ba", 0.0018, 0.2815, 0.4522], ["O", 0.219, 0.0258, 0.9534], ["La", 0.9516, 0.9804, 0.4783], ["O", 0.3739, 0.4998, 0.7398], ["O", 0.9566, 0.1815, 0.5071], ["La", 0.5266, 0.5493, 0.5235], ["O", 0.8998, 0.4242, 0.3996], ["La", 0.8118, 0.9756, 0.71], ["Ba", 0.7058, 0.1959, 0.7986], ["O", 0.2451, 0.3016, 0.8839], ["La", 0.8602, 0.815, 0.6279], ["O", 0.8734, 0.4786, 0.4784], ["Ba", 0.9817, 0.4691, 0.6361], ["O", 0.4873, 0.4797, 0.895], ["Ba", 0.5731, 0.9458, 0.6292], ["O", 0.6681, 0.4227, 0.6499], ["O", 0.0634, 0.686, 0.7916], ["O", 0.1705, 0.6285, 0.6452], ["O", 0.6121, 0.1838, 0.9011], ["O", 0.6342, 0.1551, 0.9866], ["O", 0.0488, 0.8897, 0.9055], ["O", 0.4143, 0.9323, 0.674], ["O", 0.8959, 0.2803, 0.7962], ["O", 0.1133, 0.6245, 0.4911], ["O", 0.7655, 0.9843, 0.5041], ["La", 0.7267, 0.6103, 0.6966], ["Ba", 0.1339, 0.2284, 0.5518], ["Ba", 0.2525, 0.0047, 0.4459], ["O", 0.9208, 0.8414, 0.574], ["La", 0.7167, 0.4569, 0.4454], ["O", 0.5221, 0.7024, 0.7766], ["Ba", 0.4421, 0.9376, 0.526], ["O", 0.045, 0.4055, 0.5772], ["Ba", 0.851, 0.0707, 0.5617], ["O", 0.7145, 0.123, 0.7382], ["O", 0.7857, 0.0182, 0.6442], ["O", 0.5118, 0.9976, 0.4247], ["O", 0.5324, 0.5424, 0.4274], ["O", 0.2394, 0.7031, 0.8692], ["O", 0.0693, 0.502, 0.8697], ["Ba", 0.7511, 0.776, 0.5339], ["O", 0.5274, 0.3096, 0.8037], ["O", 0.2772, 0.5013, 0.9463], ["Ba", 0.2339, 0.7979, 0.9272], ["O", 0.4655, 0.5584, 0.578], ["O", 0.6916, 0.4556, 0.9485], ["O", 0.487, 0.0524, 0.5763], ["O", 0.6896, 0.8143, 0.7126], ["O", 0.7651, 0.2604, 0.431], ["Ba", 0.0232, 0.7223, 0.8584], ["La", 0.2722, 0.512, 0.8765], ["La", 0.0169, 0.7654, 0.7387], ["O", 0.5417, 0.2032, 0.6632], ["La", 0.2192, 0.5458, 0.6954], ["O", 0.4444, 0.2855, 0.9656], ["O", 0.8488, 0.6487, 0.9015], ["O", 0.9315, 0.7911, 0.494], ["La", 0.6287, 0.5884, 0.6118], ["O", 0.6484, 0.459, 0.7323], ["O", 0.7553, 0.6681, 0.4318], ["Ba", 0.4617, 0.7542, 0.7125], ["O", 0.3053, 0.7824, 0.4274], ["O", 0.3085, 0.3949, 0.6629], ["La", 0.4938, 0.4031, 0.6891], ["La", 0.7666, 0.242, 0.9338], ["La", 0.9939, 0.0963, 0.6506], ["O", 0.1005, 0.6002, 0.4049], ["Ba", 0.3493, 0.1642, 0.6328], ["O", 0.8681, 0.6373, 0.7401], ["Ba", 0.853, 0.3133, 0.7177], ["Ba", 0.2743, 0.5779, 0.4568], ["La", 0.9609, 0.6425, 0.4584], ["O", 0.3666, 0.4388, 0.5001], ["O", 0.9017, 0.9097, 0.7614], ["O", 0.5637, 0.682, 0.9651], ["La", 0.4217, 0.3096, 0.4649], ["O", 0.3701, 0.3963, 0.4046], ["O", 0.8625, 0.3384, 0.8938], ["O", 0.8248, 0.6286, 0.6448], ["O", 0.2372, 0.2331, 0.4398], ["Ba", 0.7298, 0.7685, 0.7803], ["O", 0.678, 0.7834, 0.6023], ["O", 0.7013, 0.2433, 0.5731], ["La", 0.4919, 0.4894, 0.9515], ["O", 0.4569, 0.1386, 0.4987], ["O", 0.3505, 0.2836, 0.5781], ["O", 0.5362, 0.608, 0.6722], ["Ba", 0.2894, 0.6763, 0.7921], ["O", 0.1032, 0.6643, 0.9755], ["O", 0.6027, 0.3677, 0.4884], ["O", 0.9779, 0.8864, 0.6793], ["O", 0.3958, 0.867, 0.9766], ["O", 0.1798, 0.2326, 0.7726], ["O", 0.6992, 0.5577, 0.5532], ["Ba", 0.4589, 0.287, 0.8663], ["Ba", 0.0374, 0.3016, 0.8554], ["Ba", 0.5014, 0.0863, 0.7157], ["O", 0.3431, 0.4888, 0.8205], ["Ba", 0.8485, 0.3993, 0.5412], ["O", 0.7316, 0.5658, 0.8118], ["Ba", 0.9729, 0.5043, 0.93], ["Ba", 0.6589, 0.1164, 0.4671], ["O", 0.9142, 0.8413, 0.9804]]}, "definitions": "The barrier for holes is the channel's valence edge less the insulator's, and that for electrons is the insulator's conduction edge less the channel's. By our own rule, the glass's valence edge passes over one filled level for every 20 anions, which in oxides usually puts it 0.2 to 0.7 eV under the highest, and with nitrogen can put it further. Its conduction edge passes over up to as many empty levels that are spread over fewer than ten atoms.", "run_times": ["r²SCAN and HSE06 on the channel's crystal in our DFT code (8 atoms): 279 s on 16 vCPUs (AMD EPYC).", "melt, quench and vibrations of the glass with PET-MAD, 6 runs (88 atoms): 822 to 1,468 s each on 4 vCPUs (AMD EPYC, Intel Xeon).", "r²SCAN relaxation of the glass in our DFT code, 6 runs (88 atoms): 167 to 626 s each on 16 vCPUs (AMD EPYC, Intel Xeon).", "levels of the glass in our DFT code, once with HSE06 and twice with dielectric-dependent PBE0, 6 runs (88 atoms): 311 to 459 s each on 16 vCPUs (AMD EPYC, Intel Xeon).", "melt and quench of the insulator on the channel with PET-MAD, 10 runs (221 atoms): 669 to 2,112 s each on 16 vCPUs (AMD EPYC, Intel Xeon).", "r²SCAN relaxation of the stack in our DFT code, 10 runs (221 atoms): 348 to 689 s each on 16 vCPUs (AMD EPYC, Intel Xeon)."]}